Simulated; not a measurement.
{"material": "PtCoO₂ on ZnO(0001)", "family": "contacts to zinc oxide and gallium oxide", "design": {"semiconductor": "ZnO", "face": "(0001)", "contact": "PtCoO2"}, "name": "PtCoO₂ on ZnO(0001)", "semiconductor": "ZnO", "semiconductor_face": "(0001)", "contact": "PtCoO2", "contact_structure": "delafossite", "contact_space_group": "R-3m", "spin": "none, so any magnetic order is left out", "terminating_element": null, "segregated_element": null, "method": "Periodic cells of alternating semiconductor and contact, each with two interfaces and its own orientation of the contact, which takes the strain. The learned potential PET-MAD chose each cell's endings and arrangement. Our DFT code then relaxed all but the semiconductor's middle in r²SCAN (PAW, 480 eV). A barrier joins r²SCAN's Fermi level to the bulk's HSE06 band edges through the electrostatic potential in that middle, with spin–orbit coupling in the valence edge. It is the named face's, and the interface energy is the mean of that face's and the opposite one's. The interface energy is against the bulk semiconductor and the strained contact, whose strain energy is the learned potential's, at the chemical potentials given, which are in the middle of any range that is left free, and against the pure element for any added atoms. That with no reservoir has each cell at the potentials that favour it least, of those that the two crystals allow. A relaxation has settled once its forces are under 0.12 eV/Å and the next step promises under 0.03 eV, or once they are under 0.35 eV/Å and two steps have gained under 0.03 eV.", "check_against_measurements": {"summary": "This method failed its comparison with measurements on such contacts. Against published electron barriers of 28 contacts on ZnO and β-Ga₂O₃, it was 0.57 eV off (root mean square), and 0.28 eV too low on average. The difference between two contacts was 0.75 eV off, which is worse than the 0.25 eV of predicting none, as it makes barriers vary with the metal far more than measured ones do. Compounds and interface energies are unchecked. That comparison came before the search was made to favour stoichiometric faces, and a rerun of most of its cases was still worse than predicting none. The calculated gaps of ZnO and β-Ga₂O₃ are only 2.50 and 4.19 eV, against a measured 3.35 (as quoted in Allen's thesis, University of Canterbury, 2008) and 4.88 (as quoted by Mock et al., Physical Review B 96, 245205, 2017), so hole barriers are probably too low. So these values are this method's, and aren't known to be a real contact's.", "properties": {}}, "notes": ["on this polar face the barrier is rough, as the potential's slope in the semiconductor's middle is followed in a straight line to the face", "every interface is clean and at 0 K; the search lets the outer 3 to 4 Å of each crystal mix, which for a reactive metal can take up most or all of the contact, as that may be only 11 Å thick", "the search is short and can miss the lowest arrangement, and the barriers have no image lowering or band bending", "the k-mesh is shifted to leave out the zone's centre, so states at a band's very edge aren't sampled; a negative barrier means that the Fermi level lies in the band, and its size is rough", "VASP supplied the band edges' small steps from the k-mesh to the true extrema, and the spin–orbit shift", "the search could add or remove outer atoms, so the element that meets the contact needn't be the one that usually ends this face"], "caution": "Some of these results are doubtful; see the notes after them.", "electron_barrier_eV": 1.31, "hole_barrier_eV": 1.19, "hse06_band_gap_eV": 2.5, "interface_energy_J_per_m2": -0.23, "interface_energy_with_no_reservoir_J_per_m2": 1.77, "values_are": "means over the cells", "cells_without_a_result": 0, "barrier_standard_error_eV": 0.19, "barrier_standard_error_is": "from the 0.27 eV by which such a contact's cells usually scatter", "chemical_potentials_against_the_elements_eV": {"Zn": -2.55, "O": -0.72, "Pt": -1.44, "Co": -1.44}, "cells": [{"contact_face": "(0001)", "contact_strains_percent": [-0.6, -0.6], "area_angstrom2": 27.3, "formula": "Co12O51Pt8Zn28", "electron_barrier_eV": 1.4, "hole_barrier_eV": 1.1, "interface_energy_J_per_m2": -0.28, "rough_electron_barrier_at_the_opposite_face_eV": 1.7, "k_mesh": [6, 6, 1], "largest_force_eV_per_angstrom": 0.049, "relaxation_settled": true, "thickest_mixed_layer_angstrom": 0.0, "contact_atoms": 44, "contact_atoms_over_3.6_angstrom_from_the_semiconductors": 28, "structure_from_the_learned_potential": {"lattice_angstrom": [[0.0, 5.61, 0.0], [-4.858, -2.805, 0.0], [-1.624, -1.878, 40.419]], "species": ["O", "O", "O", "O", "Co", "Co", "Co", "Co", "O", "O", "O", "O", "Zn", "O", "O", "O", "Zn", "Zn", "Zn", "O", "O", "O", "Zn", "Zn", "Zn", "O", "O", "O", "Zn", "Zn", "Zn", "O", "O", "O", "Zn", "Zn", "Zn", "O", "O", "O", "Zn", "Zn", "Zn", "O", "O", "O", "Zn", "Zn", "Zn", "O", "O", "O", "Zn", "Zn", "Zn", "O", "O", "O", "Zn", "Zn", "Zn", "O", "O", "O", "Zn", "Zn", "Zn", "O", "O", "O", "O", "Co", "Co", "Co", "Co", "O", "O", "O", "O", "Pt", "Pt", "Pt", "Pt", "O", "O", "O", "O", "Co", "Co", "Co", "Co", "O", "O", "O", "O", "Pt", "Pt", "Pt", "Pt"], "cartesian_positions_angstrom": [[-0.004, 5.613, -15.895], [-2.421, 4.192, -15.862], [-2.422, 1.426, -15.862], [-0.027, 2.808, -15.861], [-4.048, 1.398, -14.91], [-4.048, -1.392, -14.91], [-1.632, 0.004, -14.909], [-1.624, 2.808, -14.831], [-3.243, 0.004, -13.987], [-0.781, 1.352, -13.909], [-3.306, 2.807, -13.909], [-0.783, 4.265, -13.909], [-0.002, 5.615, -12.546], [-0.001, 5.611, -10.713], [-3.24, 0.001, -10.554], [-1.62, 2.806, -10.496], [-4.853, -0.878, -10.114], [-1.673, -0.959, -10.114], [-3.192, 1.837, -10.114], [-4.853, -0.954, -8.072], [-1.604, -0.918, -8.072], [-3.26, 1.878, -8.072], [-1.621, 2.806, -7.561], [-3.24, 0.001, -7.538], [-0.002, 5.611, -7.486], [-3.238, 0.001, -5.515], [0.0, 0.001, -5.484], [-1.619, 2.806, -5.528], [-0.002, 1.878, -4.93], [-1.625, 4.669, -4.93], [-3.231, 1.868, -4.93], [0.0, 1.87, -2.929], [-1.619, 4.675, -2.929], [-3.239, 1.87, -2.929], [-3.239, 0.0, -2.296], [0.0, 0.0, -2.296], [-1.619, 2.805, -2.296], [-3.239, 0.0, -0.316], [0.0, 0.0, -0.316], [-1.619, 2.805, -0.316], [0.0, 1.87, 0.316], [-1.619, 4.675, 0.316], [-3.239, 1.87, 0.316], [0.0, 1.87, 2.296], [-1.619, 4.675, 2.296], [-3.239, 1.87, 2.296], [-3.239, 0.0, 2.929], [0.0, 0.0, 2.929], [-1.619, 2.805, 2.929], [-3.24, 0.0, 4.908], [-0.0, -0.001, 4.908], [-1.619, 2.805, 4.908], [-0.001, 1.867, 5.535], [-1.622, 4.674, 5.535], [-3.238, 1.869, 5.535], [-3.233, 1.872, 7.511], [-4.858, -0.942, 7.511], [-1.625, -0.932, 7.511], [-1.614, 2.807, 8.144], [-3.247, 0.002, 8.144], [-4.859, 2.796, 8.144], [-1.595, 2.819, 10.114], [-3.268, 0.011, 10.114], [-4.858, 2.772, 10.114], [-1.634, -0.928, 10.772], [-3.225, 1.872, 10.774], [-4.862, -0.954, 10.775], [-4.859, 0.932, 12.652], [-4.865, -1.821, 12.665], [-2.383, -0.49, 12.666], [-2.471, 2.304, 12.666], [-1.621, 0.932, 13.639], [-1.616, 3.727, 13.639], [-4.043, -0.462, 13.64], [-4.061, 2.336, 13.64], [-0.817, 5.135, 14.612], [-3.241, 0.939, 14.611], [-0.805, 2.331, 14.611], [-3.24, 3.737, 14.612], [-0.81, 2.33, 16.604], [-3.243, 0.933, 16.603], [-0.817, -0.475, 16.604], [-3.243, -1.875, 16.603], [-0.814, 2.333, 18.612], [-3.243, 0.932, 18.612], [-0.814, -0.471, 18.612], [-3.244, -1.873, 18.613], [-4.863, 0.931, 19.581], [-2.434, 2.333, 19.581], [-4.863, -1.874, 19.583], [-2.434, -0.471, 19.581], [-4.054, 2.335, 20.552], [-1.624, 3.737, 20.542], [-4.054, -0.472, 20.552], [-1.623, 0.932, 20.552], [-1.634, 0.93, 22.563], [-4.053, -0.466, 22.563], [-1.627, 3.735, 22.548], [-4.053, 2.326, 22.563]]}, "structure_relaxed_in_r2scan": {"lattice_angstrom": [[0.0, 5.61, 0.0], [-4.858, -2.805, 0.0], [-1.622, -1.878, 40.445]], "species": ["O", "O", "O", "O", "Co", "Co", "Co", "Co", "O", "O", "O", "O", "Zn", "O", "O", "O", "Zn", "Zn", "Zn", "O", "O", "O", "Zn", "Zn", "Zn", "O", "O", "O", "Zn", "Zn", "Zn", "O", "O", "O", "Zn", "Zn", "Zn", "O", "O", "O", "Zn", "Zn", "Zn", "O", "O", "O", "Zn", "Zn", "Zn", "O", "O", "O", "Zn", "Zn", "Zn", "O", "O", "O", "Zn", "Zn", "Zn", "O", "O", "O", "Zn", "Zn", "Zn", "O", "O", "O", "O", "Co", "Co", "Co", "Co", "O", "O", "O", "O", "Pt", "Pt", "Pt", "Pt", "O", "O", "O", "O", "Co", "Co", "Co", "Co", "O", "O", "O", "O", "Pt", "Pt", "Pt", "Pt"], "cartesian_positions_angstrom": [[-0.003, 5.613, -15.897], [-2.42, 4.189, -15.867], [-2.42, 1.427, -15.867], [-0.028, 2.808, -15.867], [-4.048, 1.4, -14.911], [-4.048, -1.393, -14.911], [-1.63, 0.004, -14.911], [-1.622, 2.809, -14.834], [-3.242, 0.004, -13.994], [-0.782, 1.353, -13.902], [-3.303, 2.808, -13.902], [-0.783, 4.264, -13.902], [-0.003, 5.614, -12.561], [-0.001, 5.611, -10.704], [-3.24, 0.001, -10.547], [-1.62, 2.807, -10.542], [-4.86, -0.88, -10.112], [-1.667, -0.961, -10.112], [-3.192, 1.844, -10.114], [-4.857, -0.952, -8.088], [-1.605, -0.924, -8.088], [-3.255, 1.879, -8.088], [-1.62, 2.806, -7.532], [-3.239, 0.002, -7.527], [-0.0, 5.611, -7.48], [-3.239, 0.001, -5.526], [-0.0, 0.001, -5.497], [-1.62, 2.806, -5.529], [-0.001, 1.878, -4.912], [-1.625, 4.672, -4.912], [-3.233, 1.868, -4.912], [0.0, 1.87, -2.929], [-1.619, 4.675, -2.929], [-3.239, 1.87, -2.929], [-3.239, 0.0, -2.296], [0.0, 0.0, -2.296], [-1.619, 2.805, -2.296], [-3.239, 0.0, -0.316], [0.0, 0.0, -0.316], [-1.619, 2.805, -0.316], [0.0, 1.87, 0.316], [-1.619, 4.675, 0.316], [-3.239, 1.87, 0.316], [0.0, 1.87, 2.296], [-1.619, 4.675, 2.296], [-3.239, 1.87, 2.296], [-3.239, 0.0, 2.929], [0.0, 0.0, 2.929], [-1.619, 2.805, 2.929], [-3.241, -0.0, 4.904], [-0.001, -0.002, 4.904], [-1.619, 2.804, 4.904], [-0.001, 1.867, 5.531], [-1.622, 4.674, 5.531], [-3.238, 1.87, 5.531], [-3.234, 1.871, 7.506], [-4.86, -0.944, 7.506], [-1.627, -0.933, 7.506], [-1.614, 2.807, 8.132], [-3.248, 0.002, 8.133], [-4.859, 2.794, 8.133], [-1.595, 2.819, 10.106], [-3.269, 0.011, 10.106], [-4.858, 2.77, 10.106], [-1.636, -0.925, 10.753], [-3.223, 1.872, 10.753], [-4.865, -0.956, 10.754], [-4.862, 0.93, 12.654], [-4.866, -1.829, 12.663], [-2.391, -0.491, 12.663], [-2.47, 2.305, 12.663], [-1.623, 0.93, 13.639], [-1.619, 3.727, 13.639], [-4.048, -0.465, 13.639], [-4.061, 2.333, 13.639], [-0.817, 5.134, 14.617], [-3.243, 0.934, 14.617], [-0.809, 2.332, 14.617], [-3.242, 3.735, 14.617], [-0.812, 2.332, 16.608], [-3.244, 0.933, 16.608], [-0.816, -0.474, 16.608], [-3.244, -1.874, 16.607], [-0.816, 2.332, 18.62], [-3.244, 0.93, 18.621], [-0.816, -0.473, 18.62], [-3.244, -1.875, 18.62], [-4.864, 0.93, 19.593], [-2.435, 2.332, 19.594], [-4.864, -1.875, 19.594], [-2.435, -0.473, 19.594], [-4.055, 2.334, 20.569], [-1.625, 3.735, 20.561], [-4.055, -0.474, 20.569], [-1.623, 0.93, 20.569], [-1.634, 0.93, 22.582], [-4.051, -0.466, 22.582], [-1.625, 3.736, 22.569], [-4.05, 2.325, 22.582]]}}, {"contact_face": "(0001)", "contact_strains_percent": [1.2, 1.2], "area_angstrom2": 63.6, "formula": "Co28O110Pt18Zn57", "electron_barrier_eV": 1.22, "hole_barrier_eV": 1.28, "interface_energy_J_per_m2": -0.19, "rough_electron_barrier_at_the_opposite_face_eV": 1.88, "k_mesh": [4, 4, 1], "largest_force_eV_per_angstrom": 0.084, "relaxation_settled": true, "thickest_mixed_layer_angstrom": 0.0, "contact_atoms": 96, "contact_atoms_over_3.6_angstrom_from_the_semiconductors": 58, "structure_from_the_learned_potential": {"lattice_angstrom": [[-1.619, 8.415, 0.0], [-6.478, -5.61, 0.0], [-0.147, 2.709, 37.066]], "species": ["O", "O", "O", "O", "O", "O", "O", "O", "O", "Co", "Co", "Co", "Co", "Co", "Co", "Co", "Co", "Co", "O", "O", "O", "O", "O", "O", "O", "O", "O", "Co", "Zn", "Zn", "Zn", "Zn", "Zn", "O", "O", "O", "O", "O", "O", "O", "Zn", "Zn", "Zn", "Zn", "Zn", "O", "O", "O", "O", "O", "O", "O", "Zn", "Zn", "Zn", "Zn", "Zn", "O", "O", "O", "O", "O", "O", "O", "Zn", "Zn", "Zn", "Zn", "Zn", "Zn", "Zn", "O", "O", "O", "O", "O", "O", "O", "Zn", "Zn", "Zn", "Zn", "Zn", "Zn", "Zn", "O", "O", "O", "O", "O", "O", "O", "Zn", "Zn", "Zn", "Zn", "Zn", "Zn", "Zn", "O", "O", "O", "O", "O", "O", "O", "Zn", "Zn", "Zn", "Zn", "Zn", "Zn", "Zn", "O", "O", "O", "O", "O", "O", "O", "Zn", "Zn", "Zn", "Zn", "Zn", "Zn", "Zn", "O", "O", "O", "O", "O", "O", "O", "Zn", "Zn", "Zn", "Zn", "Zn", "Zn", "Zn", "O", "O", "O", "O", "O", "O", "O", "O", "O", "Co", "Co", "Co", "Co", "Co", "Co", "Co", "Co", "Co", "O", "O", "O", "O", "O", "O", "O", "O", "O", "Pt", "Pt", "Pt", "Pt", "Pt", "Pt", "Pt", "Pt", "Pt", "O", "O", "O", "O", "O", "O", "O", "O", "O", "Co", "Co", "Co", "Co", "Co", "Co", "Co", "Co", "Co", "O", "O", "O", "O", "O", "O", "O", "O", "O", "Pt", "Pt", "Pt", "Pt", "Pt", "Pt", "Pt", "Pt", "Pt"], "cartesian_positions_angstrom": [[-2.039, 3.49, -15.249], [-2.579, 6.366, -15.231], [-6.319, -0.208, -15.235], [-4.721, 4.456, -15.197], [-1.478, 0.73, -15.176], [-4.21, 1.635, -15.193], [-3.638, -1.175, -15.186], [-6.903, 2.585, -15.172], [-5.83, -3.012, -15.183], [-1.486, 5.085, -14.398], [-3.662, 3.187, -14.254], [-4.187, 6.008, -14.232], [-0.969, 2.286, -14.226], [-2.036, 7.892, -14.213], [-6.341, 4.158, -14.226], [-3.126, 0.395, -14.224], [-5.808, 1.331, -14.215], [-5.248, -1.449, -14.223], [-3.012, 4.712, -13.35], [-5.264, 2.899, -13.336], [-2.025, -0.857, -13.292], [-7.491, 0.95, -13.302], [-6.343, -4.512, -13.265], [-2.632, 1.94, -13.287], [-4.171, -2.71, -13.337], [-6.922, -1.694, -13.329], [-4.721, 0.094, -13.316], [-1.55, 4.871, -11.978], [-3.332, 2.012, -11.316], [-6.294, -3.672, -11.292], [-1.675, -1.003, -11.335], [-4.802, 4.693, -10.352], [-4.816, -0.811, -10.316], [-2.928, 5.56, -10.832], [-1.633, 3.21, -11.044], [-6.703, -0.101, -10.736], [-3.101, 0.164, -10.626], [-4.828, -2.729, -10.558], [-0.222, 0.142, -10.6], [-4.868, 2.756, -10.461], [-6.633, 1.914, -10.276], [-1.596, 4.538, -9.609], [-1.644, 0.732, -9.263], [-4.932, -2.874, -7.875], [-4.733, 2.761, -7.963], [-6.472, 1.839, -8.219], [-4.8, 4.711, -8.272], [-6.629, -3.819, -8.094], [-3.051, 1.772, -8.092], [-4.91, -0.917, -8.233], [-1.621, -0.827, -7.946], [-1.648, 4.695, -7.78], [-6.409, 0.05, -7.455], [-3.348, 5.715, -7.481], [-3.374, -0.066, -7.41], [-7.969, 2.76, -7.407], [-1.61, 2.78, -7.273], [-4.863, -2.82, -5.682], [-6.455, 0.009, -5.485], [-3.28, -0.005, -5.45], [-4.84, 2.809, -5.683], [0.043, -0.011, -5.444], [-1.615, 2.816, -5.345], [-3.274, 5.635, -5.49], [-6.42, -3.73, -4.916], [-1.64, 4.732, -4.912], [-4.875, -1.022, -4.916], [-6.387, 1.89, -4.92], [-1.62, -0.908, -4.913], [-3.298, 1.888, -4.92], [-4.898, 4.643, -4.992], [-6.478, -3.74, -2.929], [-1.619, 4.675, -2.929], [-4.858, -0.935, -2.929], [-6.478, 1.87, -2.929], [-1.619, -0.935, -2.929], [-3.239, 1.87, -2.929], [-4.858, 4.675, -2.929], [-4.858, -2.805, -2.296], [-6.478, 0.0, -2.296], [-3.239, 0.0, -2.296], [-4.858, 2.805, -2.296], [0.0, 0.0, -2.296], [-1.619, 2.805, -2.296], [-3.239, 5.61, -2.296], [-4.858, -2.805, -0.316], [-6.478, 0.0, -0.316], [-3.239, 0.0, -0.316], [-4.858, 2.805, -0.316], [0.0, 0.0, -0.316], [-1.619, 2.805, -0.316], [-3.239, 5.61, -0.316], [-6.478, -3.74, 0.316], [-1.619, 4.675, 0.316], [-4.858, -0.935, 0.316], [-6.478, 1.87, 0.316], [-1.619, -0.935, 0.316], [-3.239, 1.87, 0.316], [-4.858, 4.675, 0.316], [-6.478, -3.74, 2.296], [-1.619, 4.675, 2.296], [-4.858, -0.935, 2.296], [-6.478, 1.87, 2.296], [-1.619, -0.935, 2.296], [-3.239, 1.87, 2.296], [-4.858, 4.675, 2.296], [-4.858, -2.805, 2.929], [-6.478, 0.0, 2.929], [-3.239, 0.0, 2.929], [-4.858, 2.805, 2.929], [0.0, 0.0, 2.929], [-1.619, 2.805, 2.929], [-3.239, 5.61, 2.929], [-4.854, -2.803, 4.906], [-6.483, 0.004, 4.907], [-3.245, -0.014, 4.909], [-4.859, 2.805, 4.907], [-0.01, 0.012, 4.909], [-1.622, 2.8, 4.907], [-3.224, 5.612, 4.909], [-6.474, -3.729, 5.545], [-1.613, 4.664, 5.546], [-4.872, -0.937, 5.546], [-6.49, 1.874, 5.524], [-1.62, -0.936, 5.544], [-3.239, 1.856, 5.524], [-4.849, 4.68, 5.524], [-6.504, 1.896, 7.495], [-3.255, 1.834, 7.496], [-4.825, 4.679, 7.495], [-1.598, 4.632, 7.519], [-4.908, -0.936, 7.518], [-6.457, -3.699, 7.518], [-1.621, -0.937, 7.523], [-4.862, 2.803, 8.075], [-3.281, -0.025, 8.18], [-3.202, 5.584, 8.178], [-6.48, -5.565, 8.177], [-1.629, 2.762, 8.182], [-6.512, 0.023, 8.183], [-4.824, -2.792, 8.181], [-5.964, -4.749, 10.049], [-2.773, 4.722, 10.049], [-6.494, -1.87, 10.041], [-4.263, 0.028, 10.049], [-2.132, 1.893, 10.051], [-7.033, 0.887, 10.05], [-3.835, -2.78, 10.051], [-4.872, 2.805, 10.062], [-1.636, -0.934, 10.119], [-3.774, 1.574, 11.007], [-6.488, 2.468, 11.006], [-4.358, 4.372, 11.008], [-1.63, 3.446, 11.01], [-5.94, -0.325, 11.009], [-5.431, -3.122, 11.01], [-1.089, 0.618, 11.032], [-2.182, 6.23, 11.032], [-3.253, -1.239, 11.033], [-3.259, 3.142, 11.959], [-5.972, 4.033, 11.958], [-5.388, 1.238, 11.958], [-0.565, 2.194, 11.967], [-1.078, 4.988, 11.966], [-4.88, -1.574, 11.968], [-1.622, 7.78, 11.976], [-2.71, 0.327, 11.979], [-3.809, 5.916, 11.978], [-0.563, 2.186, 13.959], [-2.716, 0.316, 13.965], [-1.632, 7.784, 13.961], [-4.879, -1.569, 13.961], [-3.803, 5.916, 13.964], [-1.088, 4.984, 13.958], [-5.963, 4.041, 13.952], [-3.259, 3.125, 13.953], [-5.403, 1.24, 13.952], [-0.558, 2.183, 15.966], [-2.718, 0.312, 15.968], [-1.637, 7.79, 15.962], [-4.875, -1.561, 15.969], [-3.798, 5.918, 15.967], [-1.095, 4.981, 15.964], [-5.954, 4.051, 15.962], [-3.255, 3.114, 15.963], [-5.411, 1.243, 15.961], [-6.495, -1.872, 16.924], [-2.177, 1.869, 16.919], [-5.954, -4.675, 16.914], [-4.336, -0.003, 16.922], [-1.638, -0.937, 16.914], [-7.033, 0.931, 16.911], [-3.797, -2.808, 16.922], [-2.717, 4.671, 16.916], [-4.875, 2.802, 16.914], [-5.955, -0.313, 17.876], [-1.637, 3.427, 17.878], [-5.415, -3.119, 17.878], [-3.796, 1.557, 17.876], [-1.095, 0.622, 17.86], [-6.494, 2.491, 17.857], [-3.256, -1.249, 17.873], [-2.174, 6.232, 17.854], [-4.335, 4.359, 17.873], [-1.103, 0.642, 19.858], [-3.257, -1.25, 19.881], [-2.183, 6.211, 19.85], [-5.423, -3.119, 19.896], [-4.348, 4.351, 19.88], [-1.632, 3.432, 19.893], [-6.48, 2.495, 19.857], [-3.795, 1.543, 19.884], [-5.967, -0.311, 19.89]]}, "structure_relaxed_in_r2scan": {"lattice_angstrom": [[-1.619, 8.415, 0.0], [-6.478, -5.61, 0.0], [-0.144, 2.716, 37.1]], "species": ["O", "O", "O", "O", "O", "O", "O", "O", "O", "Co", "Co", "Co", "Co", "Co", "Co", "Co", "Co", "Co", "O", "O", "O", "O", "O", "O", "O", "O", "O", "Co", "Zn", "Zn", "Zn", "Zn", "Zn", "O", "O", "O", "O", "O", "O", "O", "Zn", "Zn", "Zn", "Zn", "Zn", "O", "O", "O", "O", "O", "O", "O", "Zn", "Zn", "Zn", "Zn", "Zn", "O", "O", "O", "O", "O", "O", "O", "Zn", "Zn", "Zn", "Zn", "Zn", "Zn", "Zn", "O", "O", "O", "O", "O", "O", "O", "Zn", "Zn", "Zn", "Zn", "Zn", "Zn", "Zn", "O", "O", "O", "O", "O", "O", "O", "Zn", "Zn", "Zn", "Zn", "Zn", "Zn", "Zn", "O", "O", "O", "O", "O", "O", "O", "Zn", "Zn", "Zn", "Zn", "Zn", "Zn", "Zn", "O", "O", "O", "O", "O", "O", "O", "Zn", "Zn", "Zn", "Zn", "Zn", "Zn", "Zn", "O", "O", "O", "O", "O", "O", "O", "Zn", "Zn", "Zn", "Zn", "Zn", "Zn", "Zn", "O", "O", "O", "O", "O", "O", "O", "O", "O", "Co", "Co", "Co", "Co", "Co", "Co", "Co", "Co", "Co", "O", "O", "O", "O", "O", "O", "O", "O", "O", "Pt", "Pt", "Pt", "Pt", "Pt", "Pt", "Pt", "Pt", "Pt", "O", "O", "O", "O", "O", "O", "O", "O", "O", "Co", "Co", "Co", "Co", "Co", "Co", "Co", "Co", "Co", "O", "O", "O", "O", "O", "O", "O", "O", "O", "Pt", "Pt", "Pt", "Pt", "Pt", "Pt", "Pt", "Pt", "Pt"], "cartesian_positions_angstrom": [[-2.04, 3.478, -15.26], [-2.586, 6.358, -15.244], [-6.318, -0.206, -15.248], [-4.719, 4.453, -15.213], [-1.475, 0.724, -15.191], [-4.215, 1.634, -15.214], [-3.639, -1.178, -15.208], [-6.906, 2.58, -15.186], [-5.832, -3.013, -15.198], [-1.489, 5.079, -14.411], [-3.659, 3.184, -14.262], [-4.188, 6.006, -14.238], [-0.968, 2.28, -14.232], [-2.038, 7.884, -14.221], [-6.343, 4.156, -14.233], [-3.129, 0.394, -14.242], [-5.808, 1.326, -14.22], [-5.251, -1.447, -14.235], [-3.003, 4.714, -13.348], [-5.265, 2.898, -13.344], [-2.031, -0.857, -13.295], [-7.498, 0.927, -13.298], [-6.342, -4.518, -13.264], [-2.631, 1.936, -13.296], [-4.178, -2.714, -13.345], [-6.931, -1.689, -13.329], [-4.718, 0.093, -13.317], [-1.546, 4.872, -11.976], [-3.321, 2.013, -11.306], [-6.313, -3.655, -11.273], [-1.672, -1.012, -11.326], [-4.784, 4.696, -10.35], [-4.823, -0.804, -10.308], [-2.929, 5.553, -10.823], [-1.624, 3.196, -11.039], [-6.698, -0.102, -10.727], [-3.101, 0.161, -10.628], [-4.8, -2.719, -10.618], [-0.213, 0.145, -10.604], [-4.887, 2.766, -10.524], [-6.632, 1.905, -10.266], [-1.594, 4.529, -9.606], [-1.644, 0.734, -9.276], [-4.929, -2.869, -7.83], [-4.739, 2.772, -7.898], [-6.464, 1.845, -8.21], [-4.81, 4.709, -8.266], [-6.622, -3.814, -8.097], [-3.062, 1.78, -8.093], [-4.911, -0.924, -8.224], [-1.622, -0.822, -7.944], [-1.652, 4.696, -7.77], [-6.414, 0.049, -7.453], [-3.346, 5.717, -7.482], [-3.374, -0.062, -7.409], [-7.969, 2.763, -7.407], [-1.608, 2.78, -7.276], [-4.863, -2.82, -5.672], [-6.454, 0.011, -5.483], [-3.28, -0.002, -5.45], [-4.839, 2.812, -5.681], [0.043, -0.01, -5.447], [-1.616, 2.812, -5.347], [-3.278, 5.636, -5.489], [-6.424, -3.73, -4.906], [-1.64, 4.732, -4.907], [-4.875, -1.015, -4.907], [-6.39, 1.892, -4.911], [-1.621, -0.906, -4.906], [-3.296, 1.888, -4.909], [-4.895, 4.647, -4.971], [-6.478, -3.74, -2.929], [-1.619, 4.675, -2.929], [-4.858, -0.935, -2.929], [-6.478, 1.87, -2.929], [-1.619, -0.935, -2.929], [-3.239, 1.87, -2.929], [-4.858, 4.675, -2.929], [-4.858, -2.805, -2.296], [-6.478, 0.0, -2.296], [-3.239, 0.0, -2.296], [-4.858, 2.805, -2.296], [0.0, 0.0, -2.296], [-1.619, 2.805, -2.296], [-3.239, 5.61, -2.296], [-4.858, -2.805, -0.316], [-6.478, 0.0, -0.316], [-3.239, 0.0, -0.316], [-4.858, 2.805, -0.316], [0.0, 0.0, -0.316], [-1.619, 2.805, -0.316], [-3.239, 5.61, -0.316], [-6.478, -3.74, 0.316], [-1.619, 4.675, 0.316], [-4.858, -0.935, 0.316], [-6.478, 1.87, 0.316], [-1.619, -0.935, 0.316], [-3.239, 1.87, 0.316], [-4.858, 4.675, 0.316], [-6.478, -3.74, 2.296], [-1.619, 4.675, 2.296], [-4.858, -0.935, 2.296], [-6.478, 1.87, 2.296], [-1.619, -0.935, 2.296], [-3.239, 1.87, 2.296], [-4.858, 4.675, 2.296], [-4.858, -2.805, 2.929], [-6.478, 0.0, 2.929], [-3.239, 0.0, 2.929], [-4.858, 2.805, 2.929], [0.0, 0.0, 2.929], [-1.619, 2.805, 2.929], [-3.239, 5.61, 2.929], [-4.854, -2.804, 4.907], [-6.483, 0.003, 4.907], [-3.246, -0.016, 4.908], [-4.86, 2.804, 4.907], [-0.012, 0.013, 4.908], [-1.622, 2.798, 4.907], [-3.223, 5.611, 4.908], [-6.474, -3.729, 5.535], [-1.614, 4.663, 5.536], [-4.872, -0.937, 5.536], [-6.491, 1.876, 5.511], [-1.621, -0.936, 5.534], [-3.24, 1.855, 5.512], [-4.848, 4.681, 5.511], [-6.507, 1.898, 7.489], [-3.255, 1.832, 7.49], [-4.823, 4.681, 7.489], [-1.599, 4.632, 7.517], [-4.91, -0.936, 7.516], [-6.458, -3.698, 7.516], [-1.622, -0.936, 7.518], [-4.862, 2.803, 8.056], [-3.281, -0.026, 8.158], [-3.203, 5.587, 8.156], [-6.482, -5.565, 8.155], [-1.633, 2.76, 8.158], [-6.515, 0.029, 8.156], [-4.819, -2.792, 8.155], [-5.967, -4.744, 10.052], [-2.766, 4.716, 10.052], [-6.494, -1.873, 10.05], [-4.27, 0.02, 10.052], [-2.135, 1.889, 10.053], [-7.034, 0.887, 10.052], [-3.834, -2.784, 10.052], [-4.874, 2.802, 10.056], [-1.638, -0.938, 10.117], [-3.776, 1.569, 11.01], [-6.491, 2.466, 11.009], [-4.356, 4.369, 11.01], [-1.631, 3.441, 11.014], [-5.943, -0.327, 11.014], [-5.431, -3.124, 11.014], [-1.091, 0.615, 11.037], [-2.184, 6.228, 11.037], [-3.254, -1.242, 11.038], [-3.26, 3.138, 11.968], [-5.973, 4.034, 11.967], [-5.392, 1.236, 11.967], [-0.562, 2.192, 11.974], [-1.081, 4.982, 11.974], [-4.884, -1.573, 11.975], [-1.624, 7.777, 11.984], [-2.711, 0.325, 11.986], [-3.811, 5.915, 11.986], [-0.561, 2.187, 13.964], [-2.715, 0.318, 13.97], [-1.629, 7.783, 13.967], [-4.881, -1.566, 13.966], [-3.804, 5.917, 13.969], [-1.088, 4.982, 13.963], [-5.963, 4.043, 13.959], [-3.26, 3.126, 13.959], [-5.401, 1.241, 13.959], [-0.558, 2.182, 15.976], [-2.72, 0.311, 15.979], [-1.637, 7.79, 15.974], [-4.877, -1.561, 15.979], [-3.8, 5.917, 15.977], [-1.096, 4.98, 15.974], [-5.956, 4.05, 15.973], [-3.257, 3.114, 15.974], [-5.412, 1.243, 15.972], [-6.496, -1.872, 16.935], [-2.177, 1.869, 16.929], [-5.955, -4.676, 16.927], [-4.337, -0.002, 16.932], [-1.638, -0.937, 16.925], [-7.034, 0.932, 16.922], [-3.798, -2.807, 16.932], [-2.717, 4.672, 16.927], [-4.876, 2.803, 16.925], [-5.957, -0.312, 17.887], [-1.637, 3.426, 17.889], [-5.416, -3.118, 17.892], [-3.796, 1.556, 17.885], [-1.098, 0.622, 17.873], [-6.494, 2.49, 17.87], [-3.256, -1.25, 17.884], [-2.176, 6.231, 17.867], [-4.338, 4.361, 17.883], [-1.11, 0.647, 19.879], [-3.249, -1.249, 19.898], [-2.18, 6.207, 19.87], [-5.423, -3.118, 19.915], [-4.354, 4.36, 19.896], [-1.621, 3.433, 19.91], [-6.469, 2.5, 19.877], [-3.79, 1.543, 19.899], [-5.97, -0.305, 19.907]]}}], "notes_on_the_results": {"notes": ["a negative interface energy may mean that the two crystals gain by reacting, or may come from where a free chemical potential was put in its range. The barrier is that of the arrangements found, and another search could give a different one", "the search could add or remove atoms at the chemical potentials given, as if from a reservoir, and the interface energy includes what that gained; had the two crystals been their only source, with pure elements left over, the same cells would give 1.77 J/m², or less if those elements reacted in turn"]}, "run_times": ["structure search with the learned potential PET-MAD, 2 runs (99 to 213 atoms): 395 to 708 s each on 16 vCPUs (AMD EPYC, Intel Xeon).", "r²SCAN relaxation in our DFT code, 2 runs (99 to 213 atoms): 129 to 219 s each on 16 vCPUs (AMD EPYC).", "r²SCAN single point in our DFT code (99 atoms): 322 s on 16 vCPUs (AMD EPYC).", "r²SCAN single point in our DFT code (213 atoms): 380 s on 16 vCPUs (AMD EPYC)."]}